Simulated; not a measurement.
{"formula": "Ag6Au5Zn", "space_group": "Immm", "property": "orbital make-up of the electronic states", "method": {"name": "r²SCAN, with Löwdin's projections of the states", "program": "our DFT code", "known_error": "In our tests on 61 crystals, our DFT code and VASP agreed within 0.05 eV on a centre and 1 point on a share nine times in ten, but another choice of orbitals often changes a share by 10 to 60% of itself, and typically moves a centre by 0.1 eV, or by 0.3 for an early metal's d and 0.7 for a metal's p."}, "notes": ["Our DFT code projects the states on free atoms' orbitals, made orthogonal by Löwdin's method, and our own script averages over energy, so counts and shares are approximate.", "A shell's centre is the mean energy of the middle 80% of its filled states, over all its element's atoms, and its marks are the means around their 10% and 90% points. Its count includes its share of the bonds, so a formally empty shell has one too.", "In our tests against measurement (in arXiv:1505.05245 and arXiv:2007.11150), r²SCAN put the d states of Zn and Cd 1.6 to 3.2 eV too high.", "Energies are from the Fermi level, and states are counted down to −12 eV, or −17 for Zn 3d. A shell may have gaps between its marks, so its centre is a mean and needn't be a level. Weight in a distant band can pull a mark far out, and the centre too.", "Densities of states are of both spins, and are converged to about 5%, except beside narrow peaks and in dips. Those at the Fermi level are averaged over about 0.1 eV, so beside a steep edge they take in its tail.", "These states are calculated without spin–orbit coupling, which would split Au 5d."], "caution": "Some of these results are doubtful; see the notes after them.", "values": {"filled_shells": {"Ag 4d": {"electrons_per_atom": 9.9, "centre_eV": -4.77, "lower_mark_eV": -6.3, "upper_mark_eV": -3.1}, "Au 5d": {"electrons_per_atom": 9.8, "centre_eV": -4.41, "lower_mark_eV": -6.3, "upper_mark_eV": -2.8}, "Zn 3d": {"electrons_per_atom": 10.0, "centre_eV": -7.7, "lower_mark_eV": -7.8, "upper_mark_eV": -7.0}}, "states_at_the_fermi_level_per_eV_per_atom": 0.26, "mean_states_per_eV_per_atom_in_ranges_from_the_fermi_level": {"−1.5 to 0 eV": 0.25, "−0.3 to 0 eV": 0.26, "0 to 0.3 eV": 0.26, "0 to 1.5 eV": 0.25}, "shares_at_the_fermi_level_percent": {"Au 5d": 12, "Ag 4d": 8, "the rest": 80}, "states_at_the_fermi_level_per_eV_per_atom_of_its_element": {"Ag 4d": 0.043, "Au 5d": 0.073, "Zn 3d": 0.005}}, "structure": {"cell": {"a": 4.027, "b": 8.385, "c": 12.163}, "sites": [["Ag", "4g", 0, 0.2483, 0], ["Ag", "8l", 0, 0.2497, 0.3338], ["Au", "2b", 0, 0.5, 0.5], ["Au", "4i", 0, 0, 0.1697], ["Au", "4j", 0.5, 0, 0.3432], ["Zn", "2c", 0.5, 0.5, 0]], "relaxed_in": "r²SCAN", "starting_structure": "a calculated one from the Alexandria database"}, "ground_state": {"method": "r²SCAN", "program": "our DFT code", "energy_above_hull_meV_per_atom": 18, "magnetic_order": "none"}, "notes_on_the_results": {"notes": ["Within 1.5 eV of the Fermi level the density of states, per eV and atom and averaged over about 0.1 eV, is highest (0.27) at −1.00 eV. Within 1.5 eV of the Fermi level it is lowest (0.23) at −0.70 eV.", "The rest of the states lies in shells that aren't named, such as most elements' outer s, or in no orbital, as between the atoms. At the Fermi level it is so large that the named shells are a poor description. Most metals' empty p shells aren't projected on, so their neighbours' counts and shares take in part of that weight."]}, "run_times": {"this_property": ["Our DFT code, r²SCAN single point with density of states (12 atoms, 10×10×10 k-mesh, 18×18×18 k-mesh for the density of states): 1.8 min on 16 vCPUs (AMD EPYC)."]}}